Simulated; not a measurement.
{"formula": "GaAl3O6", "space_group": "P-1", "property": "point defect", "of": {"defect": "Ga on Al's site", "site": ["Al", "2i", 0.2035, 0.7043, 0.1822]}, "method": {"name": "HSE06 supercell at one k-point, with the atoms relaxed from where r²SCAN left them after a search in PBEsol, and corrected for its size, with r²SCAN's changes of energy in a larger supercell of 240 atoms", "program": "VASP 6.6.1, with our DFT code for the band gap and the permittivities, and pydefect 0.10.1 for the correction", "known_error": "This sort of defect wasn't checked systematically, but donors' levels deeper than 0.1 eV were 0.3 eV from measured ones on average, and anion vacancies' 0.5 eV; those tests had no larger supercell and no relaxation in the hybrid."}, "notes": ["An electron that might trap itself beside it wasn't sought. An element's sites are numbered in the order in which the structure lists them.", "The remaining notes are on the crystal's structure and ground state.", "The gap in r²SCAN is typically 20 to 30% too narrow, by our tests."], "caution": "Some of these results are doubtful; see the notes after them.", "structure": {"cell": {"a": 5.67, "b": 5.864, "c": 6.13, "alpha": 76.17, "beta": 76.28, "gamma": 89.99}, "sites": [["Ga", "2i", 0.2041, 0.2051, 0.181], ["Al", "2i", 0.2035, 0.7043, 0.1822], ["Al", "2i", 0.3173, 0.0799, 0.6822], ["Al", "2i", 0.3179, 0.579, 0.6813], ["O", "2i", 0.1093, 0.3299, 0.6803], ["O", "2i", 0.1165, 0.8329, 0.6678], ["O", "2i", 0.2577, 0.5078, 0.003], ["O", "2i", 0.2586, 0.9907, 0.0034], ["O", "2i", 0.433, 0.6613, 0.3453], ["O", "2i", 0.4389, 0.1643, 0.3518]], "relaxed_in": "r²SCAN", "starting_structure": "an ordered model of a disordered alloy, made by putting other elements into a structure from the Materials Project or the Crystallography Open Database and relaxing it with the learned potential PET-OMat"}, "values": {"stable_charges": null, "transition_levels": null}, "ground_state": {"method": "r²SCAN", "program": "our DFT code", "energy_above_hull_meV_per_atom": 12, "magnetic_order": "none"}, "notes_on_the_results": {"notes": ["Charges from +2 to −2 were calculated, in a supercell of 120 atoms whose images lie 10.2 Å apart. There, at one mean-value k-point, away from Γ, VASP relaxed 115 defect structures with PBEsol, and then, with r²SCAN, the best at each charge that the defect held. A relaxation stops, often at its first step in the second functional, once it is predicted to gain under 4 meV more in the first or 8 meV in the second, and that gain is counted. One that runs out of steps may have up to 50 meV left. The size correction (after Kumagai and Oba) uses a static permittivity of 8.2 to 9.6 by axis. Each of three sites of Al had its own search through the charges. The numbers here are for the site Al1, on which the defect costs least in r²SCAN, to within 0.1 eV, in mid-gap.", "VASP then relaxed the perfect cell and three of the defect's structures in HSE06, on the same lattice. The perfect cell's atoms moved by up to 0.01 Å, which gained 0.03 eV, and the defect's structures were given the same moves beforehand. The valence-band top is the perfect cell's highest level, moved by r²SCAN's step from its k-point to the true top. The gap of 5.80 eV is HSE06's by our DFT code on r²SCAN's structure, plus the 0.04 eV by which relaxing widened it at the cell's k-point.", "With r²SCAN, VASP also relaxed the states that are stable or nearly so in a larger supercell, of 240 atoms whose images lie 14.1 Å apart, and corrected them likewise. That changed their energies by −0.01 eV at +1 and −0.01 eV at 0. HSE06 wasn't run in that cell, and its energies at those charges are given the same changes.", "Its levels in HSE06 aren't settled, since the study in r²SCAN, with self-interaction taken out, traps a hole on it, and the hybrid binds it less than that study does, and by under 0.6 eV if at all, starting from a structure from that study.", "Counting from the valence-band top, the study from r²SCAN's energies, in HSE06's gap of 5.76 eV on r²SCAN's structure, has (+1/0) at 0.73 eV. That study's energy at a charge of +1 isn't plain r²SCAN's, whose self-interaction tends to spread a carrier. The trapped hole's energy is taken from its orbital, as calculated in the same structure without that carrier. Not all of that study's levels are settled.", "These further numbers aren't settled. By HSE06's own states, at +2, +1 and 0, (+1/0) lies 0.06 eV above the valence-band top."]}, "run_times": {"this_property": ["Our DFT code, r²SCAN single point (20 atoms, 48 k-points): 9 s on 4 vCPUs (Intel Xeon 6975P-C).", "Our DFT code, HSE06 single point with band energies (20 atoms, 36 k-points, bands at 6 k-points): 82 s on 16 vCPUs (AMD EPYC).", "Our DFT code, r²SCAN single point with band energies (20 atoms, 100 k-points, bands at 4 k-points): 10 s on 4 vCPUs (AMD EPYC 9R45).", "Our DFT code, r²SCAN DFPT Γ-point phonons, permittivity and Born charges with their ground state (20 atoms, 48 k-points, further k-points of its own for the field's response): 4 s on one H100 GPU.", "pydefect, finite-size charge corrections, 135 runs: 2 to 7 s each on 4 vCPUs, summing to 6.0 min.", "Its runs, timed or not, include those on the perfect crystal, and the semilocal search for the defect's structures."]}}